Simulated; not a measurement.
{"formula": "Mo6FeNi3N2", "space_group": "P2_1", "property": "plasma frequency and Fermi velocity", "method": {"name": "r²SCAN", "program": "The DFT code and BoltzTraP2 26.3.1", "known_error": "In our tests on 28 metals, its plasma frequencies missed the measured ones by 13% in the median and were mostly too high, most of all in the magnets Fe and FeSn, at 1.7 and 2.6 times the measured."}, "notes": ["BoltzTraP2 interpolated the bands from 1486 irreducible k-points. The sums over the Fermi surface are at 300 K, without spin–orbit coupling. The plasma frequency is Drude's, unscreened. All electrons are taken to have one mean free path λ, which isn't calculated. Correlations that make electrons heavier are left out.", "These are the figures of the magnetic order that is given, and can change much with that order.", "The remaining notes are on the crystal's structure and ground state.", "r²SCAN can give a metal moments that are too large, or that the real one lacks, and can choose the wrong order."], "structure": {"cell": {"a": 6.634, "b": 6.629, "c": 6.651, "beta": 89.99}, "sites": [["Mo", "2a", 0.0408, 0, 0.4464], ["Mo", "2a", 0.1252, 0.6672, 0.1992], ["Mo", "2a", 0.1991, 0.4141, 0.8796], ["Mo", "2a", 0.2999, 0.3209, 0.3774], ["Mo", "2a", 0.3702, 0.0664, 0.707], ["Mo", "2a", 0.4498, 0.7447, 0.9545], ["Fe", "2a", 0.3234, 0.6906, 0.5707], ["Ni", "2a", 0.0647, 0.8034, 0.815], ["Ni", "2a", 0.1817, 0.0504, 0.0681], ["Ni", "2a", 0.4321, 0.9355, 0.3171], ["N", "2a", 0.1245, 0.2435, 0.6265], ["N", "2a", 0.3755, 0.4919, 0.1256]], "relaxed_in": "r²SCAN", "starting_structure": "a calculated one from the Materials Project"}, "values": {"plasma_frequency_eV": 1.41, "rms_fermi_velocity_1e5_m_per_s": 1.24, "resistivity_times_mean_free_path_1e-16_ohm_m2": 33.4, "lowest_plasma_frequency_eV": 1.29, "highest_plasma_frequency_eV": 1.54, "resistivity_times_mean_free_path_along_best_axis_1e-16_ohm_m2": 28.5, "resistivity_times_mean_free_path_along_worst_axis_1e-16_ohm_m2": 39.0, "spin_polarisation_of_current_percent": 20}, "ground_state": {"method": "r²SCAN", "program": "dft", "energy_above_hull_meV_per_atom": 20, "magnetic_order": "ferromagnetic"}, "notes_on_the_results": {"notes": ["The plasma frequency is 1.54 eV along b, 1.39 at 14° from a and 1.29 at 14° from the normal to the ab plane, with a root mean square of 1.41.", "The resistivity times λ is 28.5 × 10⁻¹⁶ Ω m² along b, 34.3 at 8° from a and 39.0 at 8° from the normal to the ab plane, with a harmonic mean of 33.4.", "The mean plasma frequency is 1.09 eV for the majority spin and 0.89 eV for the minority spin, which add in squares. In these sums the two spins have 0.30 and 0.30 states per eV and atom, with root-mean-square velocities of 1.36 and 1.11 × 10⁵ m/s. With one relaxation time, the current's spin polarisation is 20%, in favour of the majority spin."]}, "run_times": {"this_property": ["r²SCAN single point with band energies, 15 runs (24 atoms, 320 k-points, spin-polarised): from 2.2 min (bands at 78 k-points) to 7.4 min (bands at 297 k-points) on 16 vCPUs, summing to 60 min.", "BoltzTraP2, band interpolation and Boltzmann transport, 4 runs (24 atoms): from 4 s (21 bands, 78 irreducible k-points) to 14 s (23 bands, 1,486 irreducible k-points) on 4 vCPUs (AMD EPYC), summing to 29 s.", "Together these used 16 vCPU-hours."]}}